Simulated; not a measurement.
{"formula": "Ce4N2Te2S", "space_group": "C2/m", "property": "Bader charges", "method": {"name": "r²SCAN, with Bader's analysis of the density", "program": "our DFT code", "known_error": "In our tests on over 100 crystals, our DFT code's and VASP's mean charges of an element differed by 0.01 e in the median, and by about 0.3 e at most, in perchlorates, where our DFT code's match a calculation with all the electrons."}, "notes": ["Sites are numbered by element in the order of the structure's list, and are given only where an element's atoms differ by 0.05 e or more.", "A Bader charge is not an oxidation state: in a salt it's usually smaller, and in an alloy it also counts how the atoms share the space.", "Our own script averages the atoms' charges, and gives any maximum of the density on a bond between two like atoms of a non-metal or metalloid to those atoms.", "Electrons between the atoms, as in an electride, count as an atom's unless the density has a maximum there.", "The values leave out spin–orbit coupling.", "The remaining notes are on the crystal's structure and ground state.", "r²SCAN leaves the 4f electron of trivalent Ce at the Fermi level, which can make an insulator a metal. A partly filled 4f shell has several states in r²SCAN, and a calculation can end in one that is up to 0.1 eV per atom above the lowest.", "r²SCAN can give a metal moments that are too large, or that the real one lacks, and can choose the wrong order."], "caution": "The crystal's structure or ground state is in some doubt; see the notes after the results.", "structure": {"cell": {"a": 15.593, "b": 4.105, "c": 7.59, "beta": 110.03}, "sites": [["Ce", "4i", 0.2112, 0, 0.154], ["Ce", "4i", 0.4646, 0, 0.2342], ["N", "4i", 0.3256, 0, 0.0206], ["Te", "4i", 0.1326, 0, 0.5379], ["S", "2a", 0, 0, 0]], "relaxed_in": "r²SCAN", "starting_structure": "a calculated one from the Alexandria database"}, "values": {"mean_charges_e": {"Ce": 1.78, "N": -1.63, "Te": -1.25, "S": -1.37}, "charges_of_unlike_sites_e": {"Ce1": 1.87, "Ce2": 1.7}, "mean_basin_volumes_Å3": {"Ce": 21.2, "N": 15.8, "Te": 42.4, "S": 27.2}}, "ground_state": {"method": "r²SCAN", "program": "our DFT code", "energy_above_hull_meV_per_atom": 0, "magnetic_order": "ferromagnetic", "kind_of_order_is_decided_in_this_method": false}, "notes_on_the_results": {"notes": ["The remaining notes are on the crystal's structure and ground state.", "The magnetic order is undecided, since the lowest states are too close to rank with confidence."]}, "run_times": {"this_property": ["Our DFT code, r²SCAN single point with Bader charges (9 atoms, 432 k-points, spin-polarised): 2.8 min on 16 vCPUs (Intel Xeon)."]}}